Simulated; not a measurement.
{"material": "amorphous Ge₄₂Se₃₀S₂₈", "family": "infrared chalcogenide glasses", "design": {"base": "Ge", "second": "Se", "second_percent": 30, "third": "S", "third_percent": 28, "fourth": null, "fourth_percent": 0}, "nominal_atomic_percent": {"Ge": 42.0, "S": 28.0, "Se": 30.0}, "method": "One cell of this glass, which learned potentials quenched from the melt and DFT then relaxed. One cell's values scatter about the glass's. The melts were cooled under a load, which was chosen to bring six trial glasses near their measured densities. So fast a quench leaves more disorder than a real glass has, and the composition may really crystallise or unmix. VASP then calculated the cells in r²SCAN+rVV10 at one k-point, without spin. A cell counts as relaxed if no force is over 0.15 eV/Å. A learned potential proposes how the ions follow a strain or a field, and directions in which it slides are pinned. That can leave one cell's modulus a fifth too high. The moduli are Voigt's averages, an upper bound. Neighbours are counted within 0.4 Å of the sum of their covalent radii but not across four-membered rings, and their means are over the atoms. The mean bond length averages each kind of bond's median. The formation energy is from the elements' crystals and molecules, whose runs had their own cutoff and k-meshes, with no correction. The electrons' responses are plain r²SCAN's. The spectrum is of independent electrons on a finer mesh, with the empty bands raised by HSE06's shift. Tauc's line is fitted where α is 100,000 to 400,000 per cm. The index is at 1550 nm, from that spectrum alone. The index leaves out the defects' absorption, below the Tauc gap or under 0.25 eV in r²SCAN. A nearly gapless cell's index can be a fifth from the others'.", "check_against_measurements": {"summary": "Against measurements on chalcogenide films and glasses, this method's mean error, and its root-mean-square error in a change, were: density 3% low and 4% (32 cases, and 1 with no value); Young's modulus 14% low and 20% (32 cases); index 7% high and 11% (18 cases); dielectric constant κ 4% high and 24% (8 cases, and 2 with no value); Tauc gap 22% low and 29% (27 cases). Over amorphous materials of all sorts, they were 1% high and 2% for 50 bond lengths, and 1% high and 13% for 53 coordination numbers. Between like materials the Tauc gap did no better than predicting no change. There were too few cases to judge dielectric constant κ. No formation energy or thermal conductivity was compared.", "properties": {"density": {"bar": "met", "least_change_taken_as_resolved": "10%"}, "Young's modulus": {"bar": "missed, with an error in a change of 20%, against a bar of 13% and 44% for predicting no change", "least_change_taken_as_resolved": "22%"}, "refractive index": {"bar": "missed, with an error in a change of 11%, against a bar of 3.5% and 22% for predicting no change", "least_change_taken_as_resolved": "13%"}, "mean bond length": {"bar": "missed, with an error in a change of 2.7% among films, against a bar of 2% and 22% for predicting no change", "least_change_taken_as_resolved": "4%"}, "mean coordination number": {"bar": "missed, with an error in a change of 13% (15% among films), against a bar of 10% and 69% for predicting no change", "least_change_taken_as_resolved": "17%"}}, "failed": {"Tauc gap, between like materials": "an error in a change of 29%, against a bar of 9% and 24% for predicting no change"}}, "atoms_in_the_cell": {"Ge": 42, "S": 28, "Se": 30}, "density_g_per_cm3": 3.868, "youngs_modulus_gpa": 23.268, "mean_coordination": 2.84, "mean_bond_length_angstrom": 2.362, "formation_energy_ev_per_atom": -0.191, "static_dielectric_constant": 11.628, "refractive_index": 2.716, "tauc_gap_ev": 1.422, "bulk_modulus_gpa": 17.493, "shear_modulus_gpa": 9.101, "electronic_dielectric_constant": 7.031, "hse06_gap_between_levels_at_gamma_ev": 1.291, "failures": [], "structure_from_the_learned_potential": {"cubic_cell_side_angstrom": 13.826, "positions_angstrom": {"Ge": [[11.167, 8.166, 13.299], [1.245, 5.524, 1.036], [7.046, 2.287, 1.516], [5.942, 9.028, 1.585], [11.358, 1.795, 10.575], [12.357, 5.344, 6.052], [7.137, 2.678, 8.276], [6.405, 13.466, 9.707], [8.338, 13.092, 8.199], [1.421, 4.21, 8.906], [11.273, 9.364, 10.203], [0.326, 8.534, 5.724], [1.245, 1.9, 3.297], [7.839, 5.84, 7.233], [9.386, 10.983, 3.607], [10.538, 12.298, 9.135], [5.929, 12.036, 4.028], [10.884, 7.412, 7.544], [3.73, 12.966, 2.572], [2.297, 10.155, 8.557], [0.921, 11.274, 3.458], [1.325, 13.097, 6.848], [1.173, 3.392, 11.992], [4.36, 8.746, 11.451], [4.059, 12.969, 9.316], [6.691, 5.309, 2.891], [5.455, 6.158, 13.697], [9.945, 0.53, 2.016], [7.02, 3.6, 4.768], [11.049, 11.67, 12.657], [11.908, 3.165, 13.594], [13.69, 2.344, 6.481], [11.591, 10.52, 2.458], [4.638, 1.893, 0.564], [4.559, 12.121, 12.599], [12.829, 8.232, 2.173], [7.732, 12.128, 5.963], [1.88, 6.995, 8.883], [4.147, 4.993, 11.068], [2.297, 4.921, 4.62], [6.761, 8.448, 5.001], [11.713, 5.763, 2.196]], "S": [[12.877, 5.233, 0.111], [10.122, 6.918, 0.952], [2.961, 12.988, 11.291], [4.682, 5.784, 1.962], [6.357, 1.837, 10.189], [7.738, 1.784, 3.682], [2.466, 8.543, 6.987], [0.393, 5.102, 10.864], [13.284, 8.666, 13.824], [12.685, 11.478, 4.225], [12.202, 9.081, 8.154], [12.625, 10.765, 11.329], [9.608, 12.811, 4.896], [11.675, 5.433, 8.175], [2.143, 3.599, 0.12], [13.313, 0.228, 6.0], [9.379, 10.383, 9.804], [5.093, 13.32, 0.622], [1.917, 2.76, 5.614], [0.765, 4.287, 3.017], [8.775, 7.666, 8.135], [4.341, 10.941, 8.429], [12.061, 3.3, 5.288], [8.841, 4.622, 5.662], [7.942, 4.412, 1.303], [7.646, 4.678, 9.094], [0.669, 6.095, 5.976], [13.586, 2.598, 8.643]], "Se": [[11.152, 7.192, 5.171], [1.88, 9.0, 10.57], [1.255, 8.855, 3.228], [13.396, 1.612, 12.337], [10.274, 3.53, 11.969], [11.11, 7.219, 11.152], [3.029, 2.856, 10.565], [5.525, 2.905, 6.498], [6.682, 12.0, 11.562], [8.459, 0.977, 0.15], [3.818, 10.103, 13.56], [9.019, 1.479, 7.556], [7.476, 11.289, 2.168], [10.041, 13.461, 11.399], [4.947, 9.844, 4.598], [4.315, 6.259, 9.126], [2.481, 11.923, 5.148], [3.301, 6.691, 12.655], [9.605, 9.978, 13.46], [3.775, 1.622, 2.967], [3.022, 0.643, 7.793], [11.63, 2.381, 1.925], [1.466, 12.523, 1.567], [0.477, 11.641, 8.469], [5.821, 6.801, 6.409], [7.805, 7.471, 3.104], [6.077, 4.368, 12.301], [6.927, 7.929, 13.358], [11.933, 12.479, 0.907], [8.705, 9.752, 5.688]]}}, "structure_relaxed_by_dft": {"cubic_cell_side_angstrom": 13.946, "positions_angstrom": {"Ge": [[11.292, 8.481, 13.485], [1.187, 5.603, 1.101], [7.237, 2.141, 1.631], [5.972, 8.978, 1.8], [11.419, 1.985, 10.734], [12.524, 5.376, 6.131], [7.163, 2.656, 8.306], [6.459, 13.539, 9.71], [8.335, 13.17, 8.114], [1.501, 4.271, 8.956], [11.307, 9.516, 10.268], [0.314, 8.61, 5.768], [1.32, 1.869, 3.32], [7.929, 5.823, 7.34], [9.519, 10.725, 3.699], [10.544, 12.399, 9.034], [5.911, 12.028, 4.062], [11.003, 7.422, 7.645], [3.705, 12.955, 2.497], [2.307, 10.236, 8.628], [0.912, 11.336, 3.533], [1.36, 13.18, 6.867], [1.13, 3.565, 12.098], [4.444, 8.865, 11.572], [4.102, 13.069, 9.344], [6.721, 5.233, 2.948], [5.514, 6.214, 13.858], [10.507, 0.216, 1.879], [7.068, 3.597, 4.85], [11.171, 12.04, 12.577], [11.991, 3.268, 13.851], [13.883, 2.355, 6.529], [11.713, 10.785, 2.38], [4.777, 1.941, 0.671], [4.602, 12.277, 12.647], [12.885, 8.443, 2.288], [7.708, 12.131, 5.91], [1.818, 7.081, 8.988], [4.133, 5.092, 11.194], [2.302, 4.958, 4.572], [6.776, 8.467, 5.177], [11.846, 5.997, 2.203]], "S": [[12.953, 5.347, 0.096], [10.244, 7.217, 1.042], [2.992, 13.093, 11.303], [4.728, 5.634, 1.958], [6.372, 1.796, 10.207], [7.793, 1.757, 3.849], [2.436, 8.611, 7.072], [0.485, 5.299, 10.881], [13.421, 8.838, 0.061], [12.834, 11.521, 4.335], [12.272, 9.14, 8.234], [12.688, 10.972, 11.281], [9.599, 12.719, 4.797], [11.886, 5.466, 8.27], [2.169, 3.719, 0.08], [13.478, 0.234, 6.033], [9.399, 10.499, 9.795], [5.103, 13.469, 0.555], [1.968, 2.777, 5.619], [0.745, 4.254, 3.018], [8.906, 7.585, 8.323], [4.353, 11.028, 8.454], [12.243, 3.329, 5.354], [8.903, 4.609, 5.74], [8.026, 4.345, 1.388], [7.713, 4.625, 9.184], [0.708, 6.144, 5.999], [13.776, 2.651, 8.695]], "Se": [[11.238, 7.175, 5.263], [1.921, 9.092, 10.668], [1.286, 8.896, 3.327], [13.475, 1.769, 12.504], [10.29, 3.56, 12.284], [11.17, 7.442, 11.359], [3.008, 2.933, 10.704], [5.52, 2.977, 6.57], [6.728, 12.105, 11.598], [8.641, 0.754, 0.331], [3.874, 10.264, 13.625], [9.03, 1.468, 7.539], [7.456, 11.067, 2.273], [10.028, 13.664, 11.215], [4.94, 9.849, 4.81], [4.258, 6.3, 9.212], [2.551, 12.067, 5.158], [3.362, 6.797, 12.808], [9.775, 10.347, 13.532], [3.86, 1.58, 3.047], [3.05, 0.622, 7.822], [11.672, 2.483, 2.046], [1.359, 12.542, 1.586], [0.49, 11.734, 8.504], [5.886, 6.748, 6.521], [7.748, 7.437, 3.21], [6.096, 4.466, 12.378], [7.0, 7.976, 13.614], [12.32, 13.225, 0.261], [8.645, 9.762, 5.937]]}}, "run_times": ["melt and quench on a learned NEP in LAMMPS, and an anneal on PET-MAD-S 1.6, 6 runs (100 atoms): 798 to 844 s each on 4 vCPUs (Intel Xeon).", "r²SCAN+rVV10 relaxation in VASP, 6 runs (100 atoms): 293 to 1,747 s each on 16 vCPUs (AMD EPYC, Intel Xeon).", "r²SCAN response to a field in VASP, 4 runs (100 atoms): 1,141 to 2,170 s each on 16 vCPUs (AMD EPYC, Intel Xeon).", "r²SCAN+rVV10 force constants in VASP, 4 runs (100 atoms): 438 to 582 s each on 16 vCPUs (AMD EPYC, Intel Xeon).", "r²SCAN+rVV10 elastic constants in VASP, 6 runs (100 atoms): 579 to 1,193 s each on 16 vCPUs (AMD EPYC, Intel Xeon).", "HSE06 levels in VASP, 4 runs (100 atoms): 145 to 200 s each on 16 vCPUs (AMD EPYC).", "r²SCAN optical spectrum in VASP, 4 runs (100 atoms): 390 to 943 s each on 16 vCPUs (AMD EPYC, Intel Xeon)."]}